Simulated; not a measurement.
{"series": "Co(CO)4* → Co(CO)3* + CO* on CoSi(100)", "what_changes": "the layer that covers the face", "about": "These values are gathered from the members' own records, and the series may have further members that aren't given here. A pair of members is compared in the methods that have both. The methods disagree on it if two put it in opposite orders, each by more than any stated margin, and it's otherwise too close to tell if one is within that margin. Signs are counted likewise. A percentage is null where the mean size is within the margin. Agreement between methods doesn't show that they're right.", "quantities": [{"quantity": "the top above the free molecule, in eV", "methods_and_checks": ["Plane-wave PAW DFT. rev-vdW-DF2 made the structures and vibrations, from starts that learned potentials proposed, and r²SCAN+rVV10, optB88-vdW and RPBE are single points on those structures. optB88-vdW is close kin to rev-vdW-DF2, so their agreement shows little. RPBE has no dispersion, so it binds large fragments too weakly, to the slab and to each other. A star marks what is adsorbed. Energies are electronic, with no zero-point energy unless they say so. PET-MAD ran with D3 dispersion. A covered cell keeps its whole layer, and no barrier to getting through that is counted. Against 15 barriers of small molecules on Ru, Rh, Ir and NiAl, derived from measurements (three are those of functionals that match molecular beams, one of them RPBE), the mean absolute error was 0.41 eV (46% of the mean size) in rev-vdW-DF2, 0.50 (55%) in r²SCAN+rVV10, 0.35 (39%) in optB88-vdW and 0.16 (18%) in RPBE. On average rev-vdW-DF2 put the 7 from the gas 0.56 eV (77%) too low, the 5 splittings on the surface 0.29 eV (31%) too low and the 3 recombinations 0.28 eV (22%) too high. In rev-vdW-DF2, 29 differences between them of over 0.2 eV (0.87 on average) were 58% off, and 86% had the right sign. So rev-vdW-DF2 missed our pass mark (0.2 eV and 25%, with differences under 50% off and 85% right in sign). RPBE met it. Trends between faces are barely tested. No measured case had a halogen, a precursor or a large ligand, or was on Mo or a silicide. That check is of clean faces. Among spectators only two values were checked, water's binding among O on Ru and CO's barrier to burning among O on Rh (with 0.44 of a layer, against the measured 0.5), and the mean absolute error was 0.18 eV (20% of the mean size) in rev-vdW-DF2, 0.33 (37%) in r²SCAN+rVV10, 0.18 (21%) in optB88-vdW and 0.27 (30%) in RPBE. These are too few for a pass."], "members": [{"member": "none", "note": "In DFT a rough band between a minimum of the reactants and one of the products showed no saddle above both, so the top is the highest minimum on it.", "rev-vdW-DF2": -2.81, "r²SCAN+rVV10": -3.01, "optB88-vdW": -2.76, "RPBE": -1.41}, {"member": "N(CH3)2*, 3 in the cell, or 2.6 a nm²", "note": "The saddle's mode hardly changes the reacting Co–C distance, so it's mainly another motion, such as a turn, a slide or an approach to the slab. Its own record lists doubts.", "r²SCAN+rVV10": -2.46, "RPBE": -0.26}, {"member": "CO*, 4 in the cell, or 3.4 a nm²", "note": "On the lowest proposed path DFT couldn't converge this step's saddle, so the barrier is only an estimate, which may be too high or too low. Its own record lists doubts.", "rev-vdW-DF2": -2.63, "r²SCAN+rVV10": -2.75, "optB88-vdW": -2.7, "RPBE": -0.95}, {"member": "I*, 5 in the cell, or 4.3 a nm²", "note": "The Co–C distance is already 2.57 Å in the minimum before this saddle, which is past what counts as a bond. Its own record lists doubts. ", "rev-vdW-DF2": -2.68, "r²SCAN+rVV10": -2.79, "optB88-vdW": -2.6, "RPBE": -0.47}, {"member": "CH3*, 6 in the cell, or 5.1 a nm²", "note": "In DFT a rough band between a minimum of the reactants and one of the products showed no saddle above both, so the top is the highest minimum on it. Its own record lists doubts.", "rev-vdW-DF2": -2.23, "r²SCAN+rVV10": -2.19, "optB88-vdW": -2.33, "RPBE": -0.25}, {"member": "Cl*, 8 in the cell, or 6.8 a nm²", "note": "Its own record lists doubts. ", "rev-vdW-DF2": -1.85, "r²SCAN+rVV10": -2.06, "optB88-vdW": -1.83, "RPBE": 0.87}, {"member": "H*, 15 in the cell, or 12.8 a nm²", "note": "Its own record lists doubts.", "rev-vdW-DF2": -1.13, "r²SCAN+rVV10": -1.09, "optB88-vdW": -1.03, "RPBE": 0.54}, {"member": "Si*, 16 in the cell, or 13.7 a nm²", "note": "Its own record lists doubts.", "rev-vdW-DF2": -2.1, "r²SCAN+rVV10": -2.11, "optB88-vdW": -2.03, "RPBE": -0.57}, {"member": "Co*, 24 in the cell, or 20.5 a nm²", "note": "Its own record lists doubts.", "rev-vdW-DF2": -4.53, "optB88-vdW": -4.27, "RPBE": -2.2}]}]}